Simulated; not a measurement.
{"formula": "KFe3(SeO4)2(OH)6", "space_group": "R-3m", "property": "magnetic ordering temperature, exchange couplings and magnons", "method": {"name": "r²SCAN+U (U = 2.5 eV on Fe) fit to collinear orders' energies, with a classical Monte Carlo", "program": "The DFT code and UppASD 6.0.2", "known_error": "On oxides and fluorides with a U it was mostly too low, and came within a quarter of the measured ordering temperature for 7 of 9 in our first test but only 1 of 11 in a second, where it gave 0.1 to 2 times the measured one, and it was far too high for a ferromagnetic iodide."}, "notes": ["These values belong to the calculated collinear order, which may well not be the real one, and another order would have others.", "The couplings are from the energies of collinear orders, with the relaxed crystal held. 14 runs were made, in cells of up to 52 atoms. The k-meshes have 24 to 50 points. The order's distortion, which is averaged out of the structure, is left out of these runs too. It lowers the calculated order, so the model can understate that order's stability and its ordering temperature.", "The model leaves out anisotropy, which can hold a collinear order against a small gain.", "The Curie–Weiss temperature is much rougher than an ordering temperature, and can have the wrong sign where couplings compete.", "A coupling's neighbours are the number of such pairs that an atom of its first site has, on average.", "With the same couplings, quantum spins S would have mean-field and Curie–Weiss temperatures (S + 1)/S times as large as these classical ones.", "With a U the couplings and magnons may still be too strong. Classical spins order too low, which can hide that in the temperature.", "The remaining notes are on the crystal's structure and ground state.", "In our tests on oxides, the gap in r²SCAN with a U missed measured ones by 0.5 eV on average, and was about as often too wide as too narrow.", "r²SCAN+U can choose the wrong magnetic order, or give one to a crystal that really has none."], "caution": "Some of these results are doubtful; see the notes after them.", "structure": {"cell": {"a": 7.427, "c": 17.516}, "sites": [["K", "3a", 0, 0, 0], ["Fe", "9d", 0.5, 0, 0.5], ["H", "18h", 0.1383, 0.8617, 0.55], ["Se", "6c", 0, 0, 0.312], ["O", "6c", 0, 0, 0.4052], ["O", "18h", 0.121, 0.879, 0.7199], ["O", "18h", 0.1258, 0.8742, 0.1393]], "relaxed_in": "r²SCAN+U (U = 2.5 eV on Fe)", "starting_structure": "a measured one from the Crystallography Open Database"}, "values": {"curie_temperature_K": null, "mean_field_temperature_K": null, "curie_weiss_temperature_K": -447, "model_keeps_the_order": false, "magnon_bandwidth_meV": null, "mean_spins_with_what_they_induce_μB": {"Fe": 5.0}, "chief_couplings": [{"pair": "Fe–Fe", "distance_Å": 3.71, "neighbours": 4, "spins": "67% opposed", "J_meV": -27.7}, {"pair": "Fe–Fe", "distance_Å": 6.43, "neighbours": 4, "spins": "67% opposed", "J_meV": -0.7}, {"pair": "Fe–Fe", "distance_Å": 7.24, "neighbours": 4, "spins": "parallel", "J_meV": -0.08}, {"pair": "Fe–Fe", "distance_Å": 7.43, "neighbours": 4, "spins": "parallel", "J_meV": -0.43}]}, "ground_state": {"method": "r²SCAN+U", "program": "dft", "energy_above_hull_meV_per_atom": 0, "magnetic_order": "ferrimagnetic", "kind_of_order_is_decided_in_this_method": false}, "notes_on_the_results": {"notes": ["They are fitted to E = −Σ J e·e over pairs of unit vectors, so a positive J favours parallel spins. There are 7 couplings, out to 7.4 Å, which take in those of longer bonds. Of the couplings, 3 are too small to tell from none, and taken as none. The fit misses the energies by 0.10 meV per spin, where those energies span 76 meV per spin.", "All of one atom's couplings add up to: Fe +35.8 meV. In such a sum each counts as positive where it favours this order. In the model, parallel spins lie 76 meV per spin above this order, with the structure held.", "Cooled in UppASD, the model ends in a spiral or canted state, 9.8 meV per spin below this order. That gain is 35.4% of the cooled state's energy. In that state the Fe–Fe pairs at 3.71 Å that are parallel in this order have a mean cosine of −0.50, and the Fe–Fe pairs at 3.71 Å that are opposed in this order have a mean cosine of −0.50.", "In a classical Monte Carlo (UppASD) the cooled state orders at 17 K, against 214 K in mean field. Since that state isn't the collinear order that was calculated, neither of its temperatures is given as a value. In one direction its order has next to no stiffness, since its layers or chains are hardly coupled or since couplings cancel, and a lone layer or chain of such spins never quite orders. So the Monte Carlo's figure is only an estimate: the temperature at which the order spreads across the finite sample that was simulated, or across one of its layers. Whether and where the real crystal orders would depend on its anisotropy and on quantum fluctuations, which are left out. In a ferrimagnet the Curie–Weiss temperature describes only the susceptibility far above the transition, and says little about the transition itself.", "The remaining notes are on the crystal's structure and ground state.", "The magnetic order is undecided, since the lowest states are too close to rank with confidence.", "The gap depends on the order: in r²SCAN+U and on the same k-points, another state, with opposed spins and no net moment, has a gap that is 0.34 eV wider.", "A non-collinear magnetic order, of which none was calculated, is likely to be lower.", "In its magnetic order, a distortion shifts atoms by up to 0.01 Å, which is averaged out in the structure that is given."]}, "run_times": {"this_property": ["r²SCAN+U single point, 13 runs (spin-polarised): from 11 s (26 atoms, 50 k-points) to 29 s (52 atoms, 24 k-points) on 16 vCPUs (AMD EPYC), summing to 4.3 min.", "r²SCAN+U single point (26 atoms, 50 k-points, spin-polarised): 15 s on 4 vCPUs (AMD EPYC).", "UppASD, classical Heisenberg Monte Carlo temperature scan with the model's ground state (3 spins and 24 couplings per cell, supercells of some thousands of spins): 71 s on 16 vCPUs (AMD EPYC).", "Together these used 88 vCPU-minutes."]}}